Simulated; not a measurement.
{"property": "binding energies and charge levels of a defect pair", "host": "wurtzite AlN", "formula": "AlN", "space_group": "P6_3mc", "defect": "Be on a site of Al next to an interstitial H", "symbol": "Be_Al–H_i", "method": "The defects' values and the gaps are calculated by DFT, and not measured. The main ones are the hybrid HSE06's, with PBE0's and r²SCAN's beside them where those were obtained. The program is the DFT code, a plane-wave PAW code, at 420 eV, with one mean-value k-point in each supercell. In every functional the cell is held at r²SCAN's lattice, and the host's sites and the distances between them are r²SCAN's. At each charge r²SCAN relaxed many starts in the small cell (sites, bonds made or broken, spins and random moves), and the best of those in the main cell. HSE06 then relaxed the best few at the charges that might be stable, with further starts where a carrier might settle on one atom. PBE0, whose gap is wider, relaxed HSE06's lowest states again. Charged cells have Kumagai and Oba's correction (Phys. Rev. B 89, 195205), by our own code, with the static permittivity. Band edges are the perfect crystal's in the same functional, a hybrid's from a coarse mesh plus r²SCAN's change to a fine one, and they aren't shifted to the measured gap. As a check of the size, r²SCAN's lowest structures were relaxed again in the large cell. There is no spin–orbit coupling, dispersion term or vibrational energy. Each run's spin is collinear and fixed. Open shells with no net spin were tried only on dangling bonds in a covalent crystal, or where some moments had turned over by themselves. Holes on separate anions were mostly tried only with parallel spins, so their net spin is undecided.", "known_error": "Against 60 measured levels of pairs, most of them in Si and none a deep one in an oxide, this method's HSE06 missed by 0.09 eV on average and by at most 0.42, so close levels or spins may be in the wrong order, and 14 of the 60 came out metastable or at or beyond a band's edge. Against 18 measured binding energies HSE06 missed by 0.21 eV on average and by at most 0.74, nearly always binding too strongly. Other functionals' values weren't checked against measurements. Levels in wide-gap oxides and nitrides are probably less sure, since they move with the share of exact exchange. The large cell moved about 95% of r²SCAN's levels and bindings by 0.09 eV or less, though it tends to move a layered host's further. Searching 61 defects again, with three times the random moves, found a lower state in HSE06 for 5 of them, by 0.2 to 0.5 eV, and at 7 of 183 stable charges.", "definitions": "The two parts are nearest neighbours of their kinds of site, and an interstitial lies beside its partner or on an atom beside it. A binding energy is the separate parts' energy less the pair's, so it's positive where they attract. At a fixed charge the parts share it in the cheapest way that their counted states allow, which may leave a hole (h⁺) or an electron (e⁻) to the crystal. At a given Fermi level each has its own stable charge, and electrons come and go at that level. A neutral defect is the lowest of its neutral state and its charged ones with their carriers given to the crystal, at the band's edge or self-trapped. Each charge has the lowest sites, shape and spin that were found for it, so a level may join states on unlike sites. Levels are thermodynamic. Stable charges, structures and unlabelled values are HSE06's. A level at or just beyond an edge is of a localised state, and may lie inside the real gap, above all where HSE06's is too narrow. Another functional's values are for the same charges, from its own valence band, and may lie outside its own gap. They're left out where no such state was obtained in it, or its lowest isn't counted. A state isn't counted if a carrier has over 30% of its weight spread on the far half of the atoms, so shallow, hydrogen-like levels are missing, and such a donor or acceptor shows as charged across the gap. Nor is one in which the host breaks down at an extreme charge, by joining its anions with more holes than the parts bring or by further atoms leaving their sites, though most that have a milder charge's shape do count, as do most pairs with v_O at +2. Such states weren't searched in full. A state's energy is its cell's less the perfect cell's, with its electrons exchanged at the valence band's top and no reservoir for its atoms. Its nearest atoms are in Å from its middle. An atom's moment is the spin in its share of the cell, which can be a neighbour's dangling bond's. A small v is a vacancy.", "notes_with_values_in_HSE06_unless_they_name_another_method": [], "band_gap_eV": {"HSE06": 5.6, "PBE0": 6.32, "r2SCAN": 4.88}, "binding_energies": {"at_fixed_charge": [{"reaction": "Be_Al(-1) + H_i(+1) → Be_Al–H_i(0)", "binding_eV": {"HSE06": 1.93, "PBE0": 1.93, "r2SCAN": 1.92, "r2SCAN_in_the_large_cell": 1.9}}, {"reaction": "Be_Al(-1) + H_i(-1) → Be_Al–H_i(-2)", "binding_eV": {"HSE06": -0.48, "PBE0": -0.48, "r2SCAN": -0.48, "r2SCAN_in_the_large_cell": -0.46}}], "by_fermi_level_in_HSE06": [{"fermi_level": "the valence band's top", "reaction": "Be_Al(0) + H_i(+1) + e⁻ → Be_Al–H_i(0)", "binding_eV": {"HSE06": 0.92}}, {"fermi_level": "mid-gap", "reaction": "Be_Al(-1) + H_i(+1) → Be_Al–H_i(0)", "binding_eV": {"HSE06": 1.93}}, {"fermi_level": "the conduction band's bottom", "reaction": "Be_Al(-1) + H_i(-1) → Be_Al–H_i(-2)", "binding_eV": {"HSE06": -0.48}}], "between_neutral_defects_in_HSE06": {"binding_eV": {"HSE06": 4.99}, "with_their_carriers_in_the_crystal": []}}, "stable_charges_in_HSE06": [0, -2], "charge_transition_levels": [{"transition": "(0/-2)", "above_valence_band_eV": {"HSE06": 4.44, "PBE0": 4.82, "r2SCAN": 3.81, "r2SCAN_in_the_large_cell": 3.8}, "below_conduction_band_in_HSE06_eV": 1.16}], "levels_of_metastable_charges_between": [{"transition": "(-1/-2)", "above_valence_band_eV": {"HSE06": 2.95, "r2SCAN": 2.42}, "below_conduction_band_in_HSE06_eV": 2.65}], "parts_alone": {"Be_Al": {"stable_charges_in_HSE06": [0, -1], "charge_transition_levels": [{"transition": "(0/-1)", "above_valence_band_eV": {"HSE06": 1.01, "PBE0": 1.39, "r2SCAN": 0.52, "r2SCAN_in_the_large_cell": 0.52}, "below_conduction_band_in_HSE06_eV": 4.58}]}, "H_i": {"stable_charges_in_HSE06": [1, -1], "charge_transition_levels": [{"transition": "(+1/-1)", "above_valence_band_eV": {"HSE06": 3.23, "PBE0": 3.61, "r2SCAN": 2.62, "r2SCAN_in_the_large_cell": 2.62}, "below_conduction_band_in_HSE06_eV": 2.37}], "levels_of_metastable_charges_between": [{"transition": "(+1/0)", "above_valence_band_eV": {"HSE06": 4.07, "r2SCAN": 3.36}, "below_conduction_band_in_HSE06_eV": 1.53}, {"transition": "(0/-1)", "above_valence_band_eV": {"HSE06": 2.39, "r2SCAN": 1.87}, "below_conduction_band_in_HSE06_eV": 3.2}]}}, "states": [{"method": "HSE06", "charge": 2, "stable_for_fermi_levels_eV": null, "net_spin_μB": 0, "structure": "One Be lies 0.41 Å from a 4-fold site of Al, with 3 N at 1.70 to 1.73 Å. One H lies between the sites, with 1 N at 1.04 Å. Those two atoms are 2.52 Å apart.", "energy_eV": {"HSE06": 432.564}, "of_which_Kumagai_Oba_correction_eV": 0.623}, {"method": "HSE06", "charge": 1, "stable_for_fermi_levels_eV": null, "net_spin_μB": 1, "structure": "One H lies between the sites, with 1 N at 1.01 Å. One Be lies 0.97 Å from a 4-fold site of Al, with 3 N at 1.63 to 2.07 Å, 1 H at 2.00 Å and 2 Al at 2.40 Å. Those two atoms are 2.00 Å apart. Its largest moments, in μB, are 0.70 on N.", "energy_eV": {"HSE06": 430.829}, "of_which_Kumagai_Oba_correction_eV": 0.153}, {"method": "HSE06", "charge": 0, "stable_for_fermi_levels_eV": [0.0, 4.44], "net_spin_μB": 0, "structure": "One H lies between the sites, with 1 N at 1.01 Å. One Be lies 0.68 Å from a 4-fold site of Al, with 3 N at 1.72 Å, 1 H at 1.80 Å and 3 Al at 2.59 Å. Those two atoms are 1.80 Å apart.", "energy_eV": {"HSE06": 430.659}, "of_which_Kumagai_Oba_correction_eV": 0, "nearest_atoms": ["H 0.00 0.00 0.90", "Be 0.00 0.00 -0.90", "N 0.00 0.00 1.91", "N 0.00 1.71 -0.85", "N -1.49 -0.86 -0.85", "N 1.48 -0.86 -0.85", "Al 0.00 1.84 2.33", "Al 1.59 -0.92 2.32", "Al -1.59 -0.92 2.32", "N 0.00 0.00 -3.30", "Al -1.57 -0.91 -2.75", "Al 1.57 -0.91 -2.75", "Al 0.00 1.81 -2.74"], "next_state_found": {"method": "HSE06", "higher_by_eV": {"HSE06": 0.06}, "net_spin_μB": 0, "structure": "One H lies between the sites, with 1 N at 1.01 Å. One Be lies 0.61 Å from a 4-fold site of Al, with 3 N at 1.69 to 1.70 Å and 1 H at 1.75 Å. Those two atoms are 1.75 Å apart."}}, {"method": "HSE06", "charge": -1, "stable_for_fermi_levels_eV": null, "net_spin_μB": 1, "structure": "One Be lies on a 4-fold site of Al, with 4 N at 1.81 to 1.86 Å. One H lies between the sites, with 3 Al at 1.94 to 2.05 Å and 3 N at 2.01 to 2.14 Å. Those two atoms are 2.37 Å apart. Its largest moments, in μB, are 0.52 on H.", "energy_eV": {"HSE06": 436.589}, "of_which_Kumagai_Oba_correction_eV": 0.243}, {"method": "HSE06", "charge": -2, "stable_for_fermi_levels_eV": [4.44, 5.6], "net_spin_μB": 0, "structure": "One Be lies on a 4-fold site of Al, with 4 N at 1.82 to 1.86 Å. One H lies between the sites, with 3 Al at 1.73 Å. Those two atoms are 2.63 Å apart.", "energy_eV": {"HSE06": 439.541}, "of_which_Kumagai_Oba_correction_eV": 0.887, "nearest_atoms": ["Be 0.00 -0.90 0.96", "H 0.00 0.90 -0.96", "Al 0.00 2.53 -1.54", "Al 1.41 0.05 -1.50", "Al -1.41 0.05 -1.50", "N 0.00 -0.91 2.78", "N -1.53 -0.05 0.40", "N 1.53 -0.05 0.40", "N 0.00 -2.65 0.34", "N 0.00 2.72 0.38", "N -1.63 1.82 -2.24", "N 1.63 1.82 -2.24", "N 0.00 -0.99 -2.26", "Al 1.53 1.74 0.91", "Al -1.53 1.74 0.92"], "next_state_found": {"method": "HSE06", "higher_by_eV": {"HSE06": 0.52}, "net_spin_μB": 0, "structure": "One Be lies 0.49 Å from a 4-fold site of Al, with 1 H at 1.48 Å, 3 N at 1.79 to 1.82 Å and 2 Al at 2.59 Å. One H lies between the sites, with 1 Be at 1.48 Å and 2 Al at 1.73 to 1.74 Å. Those two atoms are 1.48 Å apart."}}], "search": {"charges_tried": [-4, -3, -2, -1, 0, 1, 2], "r2SCAN_relaxations_in_the_small_cell": 433, "r2SCAN_relaxations_in_the_main_cell": 47, "HSE06_relaxations": 12}, "host_crystal": {"lattice": "relaxed in r²SCAN", "primitive_cell_Å": ["3.1066 0.0000 0.0000", "-1.5533 2.6904 0.0000", "0.0000 0.0000 4.9785"], "atoms_Å": ["Al 0.0000 1.7936 0.0010", "Al 1.5533 0.8968 2.4902", "N 0.0000 1.7936 1.9008", "N 1.5533 0.8968 4.3900"], "static_permittivity_in_r2SCAN_xx_yy_zz": [7.7, 7.7, 9.1], "supercells": {"small": {"atoms": 72, "nearest_image_Å": 9.6}, "main": {"atoms": 160, "nearest_image_Å": 12.4, "matrix": [[-4, 0, 0], [1, -2, 2], [2, 5, 0]], "k_point": [0.188, 0.145, 0.25]}, "large": {"atoms": 320, "nearest_image_Å": 15.9}}}, "run_times": ["search of many r²SCAN relaxations, four at a time, in the small cell, 11 runs (72 to 73 atoms): 347 to 882 s each on 16 vCPUs (AMD EPYC).", "r²SCAN relaxation, in the main cell, 48 runs: 26 to 140 s each on 8 vCPUs (AMD EPYC).", "HSE06 band edges, in the primitive cell (4 atoms): 8 s on 32 vCPUs (AMD EPYC).", "r²SCAN band edges, in the primitive cell, 2 runs (4 atoms): 6 to 10 s each on 32 vCPUs (AMD EPYC).", "HSE06 relaxation, in the main cell, 13 runs: 5 to 16 s each on one H100.", "r²SCAN relaxation, in the large cell: 29 s on 32 vCPUs (AMD EPYC).", "r²SCAN relaxation, in the large cell, 3 runs: 4 to 8 s each on one H100.", "PBE0 relaxation, in the main cell, 4 runs: 4 to 7 s each on one H100.", "PBE0 band edges, in the primitive cell (4 atoms): 9 s on 32 vCPUs (AMD EPYC)."]}